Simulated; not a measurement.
{"formula": "InGa7O12", "space_group": "P-1", "property": "vacancy", "of": {"defect": "Ga vacancy", "site": ["Ga", "2i", 0.4175, 0.4071, 0.7948], "charge": 0}, "method": {"name": "r²SCAN supercell, relaxed in a fixed cell", "program": "dft", "known_error": "In 25 pure metals the vacancy's energy was 0.3 eV from the measured one on average and up to 1.1 eV off, and five vacancies other than O's in compounds with a gap were 0.2 to 1.1 eV too low; no alloy or metallic compound was checked, and of magnetic compounds only two oxides, whose O vacancies were 0.3 and 0.9 eV too high."}, "notes": ["It is in a supercell of 120 atoms that repeats every 9.9 Å.", "In the compound the chemical potential of Ga is at most its element's, and wherever it is lower, the vacancy costs less by as much.", "Only the neutral defect was calculated, though in a crystal with a gap a charged one may cost less.", "An element's sites are numbered in the order in which the structure lists them.", "The remaining notes are on the crystal's structure and ground state.", "The gap in r²SCAN is typically 20 to 30% too narrow, by our tests."], "structure": {"cell": {"a": 7.648, "b": 7.747, "c": 8.508, "alpha": 72.23, "beta": 75.52, "gamma": 67.08}, "sites": [["In", "2i", 0.0227, 0.2895, 0.2882], ["Ga", "2i", 0.0923, 0.0959, 0.7071], ["Ga", "2i", 0.1645, 0.6662, 0.0469], ["Ga", "2i", 0.2274, 0.4593, 0.4589], ["Ga", "2i", 0.2801, 0.0402, 0.0355], ["Ga", "2i", 0.3498, 0.8414, 0.4509], ["Ga", "2i", 0.4175, 0.4071, 0.7948], ["Ga", "2i", 0.4774, 0.2107, 0.2099], ["O", "2i", 0.0352, 0.3173, 0.536], ["O", "2i", 0.0561, 0.2724, 0.0384], ["O", "2i", 0.1259, 0.8711, 0.1334], ["O", "2i", 0.1369, 0.8988, 0.6093], ["O", "2i", 0.2163, 0.4606, 0.6877], ["O", "2i", 0.2259, 0.4456, 0.2201], ["O", "2i", 0.3023, 0.0197, 0.8104], ["O", "2i", 0.3021, 0.0537, 0.2687], ["O", "2i", 0.3708, 0.6182, 0.8786], ["O", "2i", 0.3724, 0.6361, 0.3702], ["O", "2i", 0.4452, 0.2248, 0.4411], ["O", "2i", 0.4649, 0.1912, 0.973]], "relaxed_in": "r²SCAN", "starting_structure": "an ordered model of a disordered alloy, made by putting other elements into a structure from the Materials Project or the Crystallography Open Database and relaxing it with the learned potential PET-OMat"}, "values": {"formation_energy_with_its_atom_put_in_its_element_eV": 9.18, "the_same_with_no_atom_moved_eV": 10.28, "element_as": "α-Ga (space group Cmce)", "change_of_net_moment_muB": 1.0}, "ground_state": {"method": "r²SCAN", "program": "dft", "energy_above_hull_meV_per_atom": 7, "magnetic_order": "none"}, "notes_on_the_results": {"notes": ["Of the sites that DFT relaxed, the cheapest is Ga6.", "Relaxing moves the nearest atoms: 4 O by between 0.79 Å inwards and 0.19 Å outwards. That counts only the distance from the site, and the whole move is up to 1.19 Å. The distances that shorten by 0.4 Å or more, to under 3.6 Å, are 1 O–O from 2.88 to 1.32 Å, 2 Ga–O from 3.42 to 2.85 Å, 1 In–O from 4.63 to 3.60 Å and 1 O–O from 4.05 to 3.19 Å.", "The crystal's gap in r²SCAN is 2.79 eV, and the vacancy leaves 3.0 electrons in it, about 0.4 eV above the valence band, and 2.0 electrons in it, about 0.8 eV above the valence band, and 1.0 empty states in it, about 1.6 eV above the valence band. Further filled levels lie up to about 0.3 eV above the valence band.", "A learned potential (PET-OMat) gave DFT its first guesses. It also pushed the atoms around this vacancy to look for other minima, and the lowest that it reached in that way led DFT to the form that counts. Such a search can miss a still lower one. 12 further starting structures for DFT, on three of the sites, had a new bond between two of the vacancy's anions. Those gave no clearly lower form. Also relaxed: Ga2 from a pushed guess, at the same energy (its largest move is O's 1.30 Å, its shortest new contact is O–O at 1.33 Å and its highest filled level lies about 0.8 eV above the valence band); Ga2 from a starting structure with bonded anions, 0.20 eV higher (its largest move is O's 1.57 Å, its shortest new contact is O–O at 1.33 Å and its highest filled level lies about 1.0 eV above the valence band); Ga5 from a pushed guess, 0.24 eV higher (its largest move is O's 1.25 Å, its shortest new contact is O–O at 1.33 Å and its highest filled level lies about 1.0 eV above the valence band); Ga6 from a starting structure with bonded anions, 0.28 eV higher; Ga1 from a pushed guess, 0.30 eV higher; Ga2 from its first guess, 0.52 eV higher; Ga6 from its first guess, 0.59 eV higher; Ga5 from a starting structure with bonded anions, 0.60 eV higher; Ga2 from a starting structure with bonded anions, 0.60 eV higher; Ga5 from its first guess, 0.63 eV higher; Ga1 from its first guess, 0.69 eV higher; Ga4 from a pushed guess, 0.71 eV higher; and 10 more."]}, "run_times": {"this_property": ["The learned potential PET-OMat, relaxations of a supercell with a vacancy (119 atoms, 7 defect positions): 3.5 min on 16 vCPUs (Intel Xeon).", "r²SCAN relaxation in a fixed cell, 59 runs (6 k-points): from 53 s (120 atoms, 5 steps) to 5.2 min (119 atoms, spin-polarised, 15 steps) on 16 vCPUs, summing to 2.5 h.", "r²SCAN single point, 76 runs: from 8 s (40 atoms, 36 k-points) to 2.7 min (119 atoms, 6 k-points, spin-polarised) on 16 vCPUs, summing to 1.9 h.", "Together these used 72 vCPU-hours.", "Its runs, timed or not, include those on the perfect crystal, but not any shared ones behind its element's energy."]}}